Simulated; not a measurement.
{"formula": "Ba2AuIn5", "space_group": "Cmcm", "property": "optical response and colour of a metal", "method": {"name": "r²SCAN", "program": "dft", "known_error": "In our tests on 21 metals, its reflectance near 633 nm missed the measured one by 4 percentage points in the median, but by 19 to 28 in copper, TiN and AuAl₂, and in an earlier test by 38 in VN."}, "notes": ["The spectrum is that of independent particles, without local fields or spin–orbit coupling. The free electrons' damping isn't calculated, but taken as 0.1 eV. The transitions between bands are smeared by 0.1 eV, and their lifetimes, which would smooth peaks and dips, are left out.", "A reflectance is a flat surface's at normal incidence, and the colour is that of its mirror reflection in daylight. They and ε are means over polarisations. The film is free-standing and has that mean ε, and the sunlight is AM1.5G. The sphere is far smaller than the wavelength, and a value for a range is a mean over photon energy. The dip is the lowest clear local minimum from 390 to 750 nm, and its place is only rough.", "The lowest plasmon is taken as the first energy at which ε₁ rises through zero with an ε₂ under 2, or under 5 if that zero is sharp. The strongest peak of energy loss can lie far higher. Over 8 eV ε₁ often grazes zero, so the plasmon can be many eV wide, and another zero could have counted. Its energy hasn't been tested against measurement."], "values": {"unscreened_plasma_energy_of_free_electrons_eV": 2.81, "least_unscreened_plasma_energy_over_polarisations_eV": 2.5, "polarisation_of_plasmon_and_onset": "along c", "lowest_plasmon_eV": 9.98, "interband_onset_eV": null, "reflectance_percent": {"450 nm": 60, "550 nm": 57, "633 nm": 58, "650 nm": 59}, "permittivity_at_633_nm": {"ε1": -3.5, "ε2": 22}, "dip_in_reflectance": {"wavelength_nm": 520, "reflectance_percent": 57}, "interband_ε2": {"0.5 eV": 65, "0.75 eV": 52, "1 eV": 31, "1.25 eV": 35, "1.5 eV": 26, "2 eV": 21, "3 eV": 13, "5 eV": 3.9}, "plasmonic_quality_−ε1/ε2_at_633_nm": 0.16, "colour_CIELAB": {"L*": 81, "a*": 2, "b*": -2, "C*": 3}, "sunlight_absorbed_by_an_opaque_piece_percent": 39, "daylight_through_a_10_nm_film_percent": 22, "width_of_hyperbolic_range_eV": 0.0, "absorption_of_a_small_sphere_in_water_um2_per_um3": {"400 to 700 nm": 15, "700 to 1350 nm": 4.8}, "mean_interband_ε2_from_800_to_2500_nm": 40}, "structure": {"cell": {"a": 4.986, "b": 18.821, "c": 10.268}, "sites": [["Ba", "4a", 0, 0, 0], ["Ba", "4c", 0, 0.2001, 0.25], ["Au", "4c", 0, 0.5597, 0.25], ["In", "4c", 0, 0.4133, 0.25], ["In", "8f", 0, 0.1883, 0.6056], ["In", "8f", 0, 0.3546, 0.5274]], "relaxed_in": "r²SCAN", "starting_structure": "a calculated one from the Alexandria database"}, "ground_state": {"method": "r²SCAN", "program": "dft", "energy_above_hull_meV_per_atom": 49, "magnetic_order": "none"}, "notes_on_the_results": {"notes": ["The free electrons' plasma energy is 2.81 eV (2.9 along a, 2.5 along b and 3.0 along c). The plasmon is given for light polarised along c, where the crystal conducts best. That polarisation's ε₁ first rises through zero at 0.41 eV, but with an ε₂ of 106 that is too damped to count as a plasmon. The lowest zero that is sharp, or has little loss, is the plasmon at 9.98 eV.", "For light polarised along c, the ε₂ of the transitions between bands is already over 1 at 0.3 eV, the lowest energy that is looked at, so no onset is given. A clear window, in which it stays under 1 just above the plasmon, is looked for only where the plasmon lies under 5 eV.", "At 633 nm, depending on the polarisation, it reflects 60% along a, 60% along b and 55% along c, a contrast of 5 points.", "The absorption of a small sphere of it in water has no strong, clear peak between 0.5 and 5 eV, but rises to 142 μm² per μm³ by 5 eV. The sphere's plasmon needs ε₁ near −3.5 and a small ε₂.", "From 0.41 eV to 1.76 eV, ε₁ is negative for one polarisation and positive for another. But to count as hyperbolic it has to be larger in size than ε₂ in both, and no such range is 0.05 eV wide. Within that stretch it comes nearest at 0.98 eV, where ε is 13 + 27i along a, −4.7 + 42i along b and −14 + 28i along c."]}, "run_times": {"this_property": ["r²SCAN single point with independent-particle optics (16 atoms, 144 k-points, 256 bands, k·p interpolation between the k-points): 80 s on 16 vCPUs (AMD EPYC)."]}}